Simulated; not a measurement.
{"formula": "LiBa4Ga5Se12", "space_group": "P-42_1c", "property": "relaxed structure and ground state", "method": {"name": "optB86b-vdW", "program": "VASP 6.6.1", "in_general": "The crystal is relaxed with density functional theory in VASP, a plane-wave PAW code, using optB86b-vdW, a nonlocal van der Waals functional, with spin. DFT starts from a learned potential's guess (PET-MAD or PET-OMat) where that lies near the starting structure, and from the starting structure too where the guess goes far. A few collinear magnetic orders are tried wherever a moment survives, and the relaxation keeps the starting symmetry unless such an order lowers it. All this is at 0 K, for perfectly ordered crystals, without zero-point energy, spin–orbit coupling or a Hubbard U. VASP gives the energies, forces and stresses, and our own optimiser moves the atoms and the cell, with the stress corrected for the finite cutoff."}, "structure": {"cell": {"a": 13.662, "c": 6.53}, "sites": [["Li", "2a", 0, 0, 0], ["Ba", "8e", 0.0194, 0.3068, 0.0492], ["Ga", "2b", 0, 0, 0.5], ["Ga", "8e", 0.1433, 0.7557, 0.5511], ["Se", "8e", 0.0126, 0.641, 0.548], ["Se", "8e", 0.0967, 0.9035, 0.7388], ["Se", "8e", 0.1951, 0.7957, 0.2041]], "relaxed_in": "optB86b-vdW", "starting_structure": "a measured one from the Crystallography Open Database", "before_relaxation": {"space_group": "P-42_1c", "cell": {"a": 13.591, "c": 6.515}, "sites": [["Li", "2a", 0, 0, 0], ["Ba", "8e", 0.0224, 0.2997, 0.0478], ["Ga", "2b", 0, 0, 0.5], ["Ga", "8e", 0.1416, 0.7566, 0.553], ["Se", "8e", 0.0123, 0.6405, 0.5455], ["Se", "8e", 0.0896, 0.9, 0.7392], ["Se", "8e", 0.196, 0.7919, 0.2097]]}}, "values": {"volume_Å3_per_atom": 27.7, "density_g_per_cm3": 5.05, "formation_energy_eV_per_atom": -1.251, "band_gap_eV": 1.77, "least_direct_gap_eV": 1.77, "magnetic_order": "none"}, "measured": ["Measured at 93 K: a = 13.591 Å and c = 6.515 Å (Yin et al., Dalton Transactions, 2012; COD 7018053). The relaxed volume is 1.3% larger. In the measured cell, the relaxed fractional coordinates put every atom within 0.11 Å of its measured place."], "notes_on_the_results": {"notes": ["Relaxed LiBa₄Ga₅Se₁₂: space group P-42_1c, 44 atoms in the primitive cell, 27.70 Å³ per atom, 5.05 g/cm³", "Neighbours: Li has 4 Se at 2.53 Å [LiSe₄ tetrahedron, angles 95 to 117°]. Ba has 9 Se (7 at 3.27 to 3.40 and 2 at 3.86 to 4.22 Å), 3 Ga (1 at 3.82, 1 at 4.03 and 1 at 4.05 Å) and 1 Li at 4.21 Å [1 more Se at 4.86 Å]. Ga1 and Ga2 have 4 Se at 2.38 to 2.45 Å [GaSe₄ tetrahedron, angles 100 to 115°]. Se1 has 1 Ga at 2.38 Å and 4 Ba at 3.27 to 3.38 Å. Se2 has 2 Ga at 2.43 and 2.45 Å, 1 Li at 2.53 Å and 2 Ba at 3.36 and 3.86 Å. Se3 has 2 Ga at 2.44 and 2.45 Å (107° apart) and 3 Ba (1 at 3.38, 1 at 3.40 and 1 at 4.22 Å). The shortest Li–Ga distance is 3.26 Å and Ga–Ga 3.88 Å.", "Formation energy: −1.251 eV per atom, from bcc Li (space group Im-3m), bcc Ba (space group Im-3m), α-Ga (space group Cmce) and trigonal Se (space group P3_121).", "Magnetism: no moments survive from a start with parallel spins.", "Band gap (optB86b-vdW): 1.77 eV, direct, at Γ."]}, "run_times": {"this_calculation": ["The learned potential PET-MAD, first guess at the structure, which DFT may not use (44 atoms): 14 s on 4 vCPUs (Intel Xeon).", "VASP, optB86b-vdW single point, 2 runs (44 atoms): 4.2 min (4 k-points, spin-polarised, light settings) and 8.0 min (24 k-points) on 32 vCPUs (AMD EPYC).", "The learned potential PET-OMat, finite-difference Hessian to precondition DFT's relaxation (44 atoms): 11 s on 4 vCPUs (AMD EPYC).", "VASP, optB86b-vdW relaxation (44 atoms, 4 k-points, 4 steps): 9.1 min on 32 vCPUs (AMD EPYC).", "VASP, optB86b-vdW single point with band energies (44 atoms, 8 k-points, bands at 51 k-points): 26 min on 32 vCPUs (AMD EPYC).", "Together these used 25 vCPU-hours."]}}